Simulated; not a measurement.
{"formula": "TbY4N5", "space_group": "I4/mmm", "property": "relaxed structure and formation energy", "method": {"name": "r²SCAN", "program": "our DFT code", "known_error": "On compounds of trivalent lanthanides with 4f in the core in our tests, it missed measured volumes by 1.5% and five formation enthalpies by 0.1 eV per atom on average. Its competing phases and elements may have used any of our builds. Put on one zero, their energies agreed within 0.13 meV per atom in nine of ten, but about one magnetic run in fifty ended in another state."}, "notes": ["A learned potential took the relaxation's first steps, and DFT finished it. No distortion of lower symmetry was looked for, except any that an order of spins or orbitals brings, so the crystal may be unstable against one.", "The hull is built from a list of measured and predicted phases of these elements, in the same method. Most of those were relaxed by a learned potential and then loosely by DFT, which in a few left the potential's cell as it was.", "A label such as Y1 counts that element's sites, in the structure's order.", "Our list of phases has no other structure of this formula, so none was compared.", "Tb is calculated as trivalent, with its 4f electrons held in the core, so their moment and levels are left out. Its PAW file is pslibrary's, regenerated with an added f projector that was set by agreement with VASP.", "Holding 4f in the core leaves false steps in formation energy from one lanthanide to the next. The energy above the hull mostly cancels these steps. A frozen 4f shell overstates the lanthanides' contraction. In our r²SCAN tests against measured cells, insulators' volumes were typically 2% too large with Pr or Nd and 1 to 2% too small with Dy to Tm, against 0.5% too large with Y, La or Lu."], "caution": "Some of these results are doubtful; see the notes after them.", "values": {"formation_energy_eV_per_atom": -1.955, "energy_above_hull_meV_per_atom": 0, "band_gap_eV": 0.52, "gap_is_direct": false, "least_direct_gap_eV": 0.62, "density_g_per_cm3": 6.59, "volume_Å3_per_atom": 14.73, "magnetic_order_without_4f_moments": "none", "dimensions_of_bonding": 3, "is_polar": false, "nearest_neighbours_Å": {"Y–N": 2.44, "Tb–N": 2.45}, "neighbours": {"Tb": "6 N (4 at 2.45 and 2 at 2.46 Å), 4 Tb at 3.47 Å and 8 Y at 3.47 Å [TbN₆ octahedron]", "Y1": "6 N (1 at 2.44 and 5 at 2.45 Å) and 12 Y (8 at 3.46 and 4 at 3.47 Å) [YN₆ octahedron]", "Y2": "6 N (1 at 2.44, 4 at 2.45 and 1 at 2.46 Å), 8 Y (4 at 3.46 and 4 at 3.47 Å) and 4 Tb at 3.47 Å [YN₆ octahedron]", "N1": "4 Tb at 2.45 Å and 2 Y at 2.46 Å", "N2": "5 Y (1 at 2.44 and 4 at 2.45 Å) and 1 Tb at 2.46 Å", "N3": "6 Y (1 at 2.44 and 5 at 2.45 Å)"}, "lowest_mixture_of_other_formulas": [{"formula": "TbY5N6", "space_group": "C2/m", "share_of_atoms": 0.95, "formation_energy_eV_per_atom": -1.955, "structure_is_from": "Alexandria"}, {"formula": "Tb5YN6", "space_group": "C2/m", "share_of_atoms": 0.05, "formation_energy_eV_per_atom": -1.942, "structure_is_from": "Alexandria"}], "energy_above_that_mixture_meV_per_atom": 0}, "structure": {"cell": {"a": 3.466, "c": 24.509}, "sites": [["Tb", "2a", 0, 0, 0], ["Y", "4e", 0, 0, 0.2001], ["Y", "4e", 0, 0, 0.3997], ["N", "2b", 0, 0, 0.5], ["N", "4e", 0, 0, 0.1004], ["N", "4e", 0, 0, 0.3]], "relaxed_in": "r²SCAN", "before_relaxation": {"source": "a calculated one from the Alexandria database", "space_group": "I4/mmm", "cell": {"a": 3.483, "c": 24.62}, "sites": [["Tb", "2a", 0, 0, 0], ["Y", "4e", 0, 0, 0.2001], ["Y", "4e", 0, 0, 0.3997], ["N", "2b", 0, 0, 0.5], ["N", "4e", 0, 0, 0.1003], ["N", "4e", 0, 0, 0.2999]]}}, "notes_on_the_results": {"notes": ["With a gap as narrow as this crystal's, r²SCAN can put the wrong valley lowest, as it does in Ge.", "Through its 6 N, Tb shares edges with 4 Tb and 8 Y, and corners with 4 Tb (Tb–N–Tb 180°) and 2 Y. Through its 6 N, Y1 shares edges with 12 Y, and corners with 1 Tb and 5 Y (Y–N–Y 180°). Through its 6 N, Y2 shares edges with 4 Tb and 8 Y, and corners with 6 Y (Y–N–Y 180°).", "The formation energy is relative to hcp Tb (taken without spin, though weak 5d moments would lower that metal by about 20 meV per atom in r²SCAN with 4f frozen), hcp Y (ferromagnetic in r²SCAN, unlike the real metal; the moments lower that metal by about 40 meV per Y atom) and N₂ molecules.", "No moments survive from a start with parallel spins.", "The band gap is indirect, from Γ to the zone-boundary point k = (0, 0, 1). At their nearest, the two edges' k-points lie 0.26 Å⁻¹ apart. The least direct gap lies at a point near k = (0, 0, 0.5). Here k is in the reciprocal axes of the conventional cell.", "At its size, the gap in r²SCAN is typically 20 to 40% too narrow, by our tests, and can be under half the real one."]}, "run_times": {"relaxation_and_ground_state": ["The learned potential PET-OMat, first guess at the structure, which DFT may not use (10 atoms): 13 s on 4 vCPUs (AMD EPYC).", "Our DFT code, r²SCAN single point, 3 runs (10 atoms): from 12 s (392 k-points) to 15 s (81 k-points, spin-polarised) on 4 vCPUs (Intel Xeon), summing to 39 s.", "Our DFT code, r²SCAN relaxation (10 atoms, 144 k-points, 6 steps): 13 s on 4 vCPUs (Intel Xeon).", "Our DFT code, r²SCAN single point with band energies, 2 runs (10 atoms, 243 k-points): 16 s (bands at 16 k-points) and 20 s (bands at 106 k-points) on 4 vCPUs (Intel Xeon).", "Together these used 6.7 vCPU-minutes."]}}